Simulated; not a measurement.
{"title": "A matched pair for the selective deposition of Mo: MoO₂Br₂, with no inhibitor, on H-terminated Si and on SiO₂", "precursor": "MoO₂Br₂ [dibromodioxomolybdenum]", "co-reactant": "H₂ [hydrogen]", "series": ["Selective deposition: MoO₂Br₂ [dibromodioxomolybdenum], with no inhibitor, on two surfaces. The first is each member in turn, and the second is amorphous SiO₂ with 4.1 OH per nm²", "Selective deposition: each precursor, with no inhibitor, on two surfaces. The first is Si(100)-(2×1), with one H on each dimer atom, and the second is amorphous SiO₂ with 4.1 OH per nm²"], "method": "Plane-wave PAW DFT, on periodic slabs. Learned potentials quenched any glass and proposed the poses and paths, and r²SCAN+rVV10 refined the lowest, so it gives the structures, bond lengths and charges. The other functionals' energies are single points on those structures, with hybrids only where the slab has a gap. A lower pose or path may exist, and only a few sorts of first reaction were searched.", "known_errors": "Such calculations failed our test of whether they predict a measured selectivity. A kinetic rule, which we fixed beforehand, turned their energies into a call of growth on one surface, on the other, or with no selectivity. It was right for 22 of 50 published cases (44%), where always saying “no selectivity” is right for 25. Of the 25 selective cases it got 6 and had 3 backwards, and it called 9 of the other 25 selective. Where all the functionals agreed it was right for 19 of 38. On 24 further cases it got 11, as does that same guess. This tests the slabs, the energies and that rule together, and says nothing of any one energy's accuracy. The simpler comparisons of rates that are given here weren't tested themselves, and neither they nor the methods' agreement should be read as a forecast of whether or where a film grows. Each surface is one small, ideal patch, which is taken to stay as it is. A rate is that of the most reactive site that was found, however scarce, so a face with few such sites can seem as reactive as one with many. Steps, grain boundaries, dirt, later reactions, the precursor's decomposition in the gas and the growth of nuclei are left out, so a ratio of first steps' rates isn't a film's selectivity. This method's transition states missed our check against measurements: r²SCAN+rVV10 put 18 of 19, mostly of small molecules on silicon and metals, lower against the gas than experiments do, and was off by 0.38 eV on average (76% of their mean size, or 3.7 decades in a rate at 250 °C), and rev-vdW-DF2 by 0.30 eV (59%). A second check judged r²SCAN+rVV10's mean errors by pass marks that we fixed beforehand. Its measurements are mostly of small molecules, and its desorptions mostly of weakly bound ones, near 200 K. The 55 free-energy barriers to desorption from metals were 22% off, mostly too high, which passes, but is no better than guessing one value for all (rev-vdW-DF2 was 30% off, mostly too low, and misses). Without Au and Ag r²SCAN+rVV10's error is 32%, which would miss. The 31 on bare oxides and graphite were 18% off, which passes (rev-vdW-DF2 was 29% off, and misses). The 20 prefactors of desorption were 1.5 decades off, mostly too high, which only just passes, but is no better than guessing one value for all. The 16 free-energy barriers to a first reaction on metals were 26% off, mostly too low, which misses (rev-vdW-DF2 was 26% off, mostly too low, and misses). The 14 free-energy barriers to a layer's decomposition on metals were 51% off, mostly too high, which misses, and is no better than guessing one value for all (rev-vdW-DF2 was 50% off, and misses). The worst was four times too high, in a perfect layer that left its fragments no free site, and 3 more layers gave no value. The 10 chances that a precursor reacts at a collision were 4.2 decades off, too high in 8, which misses, and is no better than guessing one value for all (rev-vdW-DF2 was 4.0 decades off, too high in 8, and misses). About half of those references are our estimates from the dose that saturates a face, whereas the calculation is for its best site. The 12 chances that H₂ or CH₄ reacts at a collision with a metal were 1.6 decades off, too high in 12, which passes (rev-vdW-DF2 was 1.0 decades off, too high in 10, and passes). The 43 full layers' densities were 27% off, which misses. On metals the outcome was right for 42 of 43 molecules that react on heating, and 18 of 27 that leave whole, which misses. Another 5 of its slowest cases hadn't ended. No rate was checked for a precursor of Mo, Ru or Hf, on a native oxide, or for any precursor on a layer. Our H-terminated Si(100) is taken to keep all its H, but a dimer's loss of H₂ costs only 2.2 eV on average in r²SCAN+rVV10. So a hot face has some bare dimers, whose reactions are left out, and can outweigh those that are given. The SiO₂ slab isn't in its lowest form. The values here count from the slab as it was prepared, unless they say otherwise.", "definitions": "Energies are electronic ones, in eV, with no zero-point term. A binding energy, a top and a reaction energy count from the surface and the molecule apart, and are negative where they lie lower. A reaction's top is its highest saddle, or what stands in for one, and its products may lie higher still. Its barrier is that top above the whole molecule's bound state, as it's given. No barrier was searched between that state and the gas or a path's start, so the desorption barrier is taken as the binding's size. A reaction's values are those of the site where its path was followed, and its product may lie lower at another. A table of the fastest reaction's rates takes each method's own fastest at each temperature. A star marks what is bound to the surface, and ·H a molecule or ligand that has taken up a hydrogen.", "rates": {"about": "Rates are by transition-state theory, from each named method's energies on r²SCAN+rVV10's structures, with a value for each temperature. The spread is the range of the methods' logarithms. rev-vdW-DF2 and optB88-vdW are close kin, so their agreement shows little. Gases are ideal, with their translation, rigid rotation, symmetry number and spin. Calculated vibrations are r²SCAN+rVV10's harmonic ones, of the whole molecule and of the surface's light atoms that it engages. A small imaginary one counts as real, and any under 50 cm⁻¹ is raised to that. Estimated vibrations come from a rule of ours, which turns a gas's rigid motions into soft vibrations and is fitted to calculated ones, so their prefactors are only typical ones. On 919 calculated states, most of them outside that fit, it misses the free energy's thermal part by 12% on average (about 13-fold in a rate at 280 °C), and by far more with bulky ligands, so it's shifted to match a like calculated state where there is one. Where H₂ meets a precursor's fragment, the estimate for a top or an added product is instead the median of the like calculated ones, which misses those by 7% on average. Every site is taken to cover 0.2 nm², to match the calculated one, to ignore its neighbours and to trap each molecule that strikes it while it's empty. Desorption follows from that by detailed balance. “At once” marks a constant over kT/h, about 10¹³ s⁻¹, where this theory fails and no spread is given. A reaction's rate is how fast an unreacted site is converted for good, if that were its only reaction. A product can fall back until its by-product leaves, or until a further step uses it up, which is assumed to take a second. Only the time that a site spends unreacted is counted, so a rate can exceed that step's. The rate includes the wait for a molecule, so it can't exceed the collisions, and methods that all reach that limit may still differ on the barrier. Tunnelling, other conformers and a weakly bound molecule's free gliding are left out, so the spread isn't the whole error. These are single steps on an ideal face, and not rates of growth.", "celsius": [250, 400, 550], "pressures_Pa": {"precursor": 10, "co-reactant": 100}}, "surfaces": {"H-terminated Si": {"is": "Si(100)-(2×1), with one H on each dimer atom", "note": "This is the flat monohydride, whereas a wafer that was last cleaned in HF is rougher and richer in H.", "slab's_band_edges_from_the_vacuum_eV": {"r²SCAN+rVV10": {"highest_filled": -5.24, "lowest_empty": -3.56}, "HSE06-D3(BJ)": {"highest_filled": -5.49, "lowest_empty": -3.37}}}, "SiO₂": {"is": "amorphous SiO₂ with 4.1 OH per nm²", "note": "This is one patch of 1.5 nm² of one glass, whose sites differ from each other and from other patches'. It has strained small rings, and hollows about 5 Å deep.", "slab's_band_edges_from_the_vacuum_eV": {"r²SCAN+rVV10": {"highest_filled": -8.15, "lowest_empty": -1.93}, "HSE06-D3(BJ)": {"highest_filled": -9.09, "lowest_empty": -1.75}}}}, "precursor_on_the_clean_surfaces": {"H-terminated Si": {"cell": "1.18 nm², 80 atoms before the gas, 2×2 k-points and 540 eV", "whole_molecule": {"held_by": "no bond or hydrogen bond, going by distances", "shortest_distances_Å": {"its Mo to the face's H": 2.63}, "binding_energy_eV": {"r²SCAN+rVV10": -0.46, "rev-vdW-DF2": -0.41, "optB88-vdW": -0.56, "HSE06-D3(BJ)": -0.72, "spread": "0.31 eV (67%)"}, "vibrations": "calculated", "desorption": {"log10_rate_constant_per_second": {"r²SCAN+rVV10": ["at once", "at once", "at once"], "rev-vdW-DF2": ["at once", "at once", "at once"], "optB88-vdW": [12.6, "at once", "at once"], "HSE06-D3(BJ)": [11.1, 12.4, 13.1]}}}, "fastest_reaction_by_r²SCAN+rVV10_at_400_C": {"equation": "MoO₂Br₂ → MoOBr₂(H)* + O*, with what it took from the face in brackets", "sort": "a reaction in which its Mo–O bond parts", "lengths_at_its_top_Å": {"Mo–O, parting": 1.79, "O–Si, forming": 2.84}, "barrier_eV": {"r²SCAN+rVV10": 0.88, "rev-vdW-DF2": 0.83, "optB88-vdW": 0.89, "HSE06-D3(BJ)": 0.95, "spread": "0.12 eV (14%)"}, "top_eV": {"r²SCAN+rVV10": 0.41, "rev-vdW-DF2": 0.42, "optB88-vdW": 0.32, "HSE06-D3(BJ)": 0.24, "spread": "0.18 eV (44%)"}, "reaction_energy_eV": {"r²SCAN+rVV10": -1.42, "rev-vdW-DF2": -1.2, "optB88-vdW": -1.39, "HSE06-D3(BJ)": -1.88, "spread": "0.68 eV (48%)"}, "vibrations": "calculated", "log10_prefactor_per_second_at_400_C": 11.8}, "log10_rate_of_the_fastest_reaction_per_site_per_second": {"r²SCAN+rVV10": [-5.8, -4.8, -4.8], "rev-vdW-DF2": [-5.8, -5.6, -4.7], "optB88-vdW": [-4.9, -4.4, -4.1], "HSE06-D3(BJ)": [-4.1, -3.4, -3.0], "spread": [1.7, 2.2, 1.8]}, "other_reactions": [{"equation": "Si–H* + MoO₂Br₂ → Si–(MoO₂Br₂·H)*", "r²SCAN+rVV10": {"top_eV": 0.29, "reaction_energy_eV": -0.67}, "notes_on_the_results": {"doubts": ["At 400 °C its product mostly falls back."]}}, {"equation": "Si–H* + MoO₂Br₂ → Si–Br* + MoHO₂Br", "r²SCAN+rVV10": {"top_eV": 0.57, "reaction_energy_with_the_by_product_in_the_gas_eV": 0.56}}, {"equation": "MoO₂Br₂ → MoO₂Br* + Br*, opening one of the face's Si–Si bonds", "r²SCAN+rVV10": {"top_eV": 1.33, "reaction_energy_eV": 0.15}, "notes_on_the_results": {"doubts": ["At 400 °C its product mostly falls back.", "A path with a saddle 0.61 eV lower was passed over, for its poorer product or its other stages."]}}]}, "SiO₂": {"cell": "1.45 nm², 101 atoms before the gas, 1×1 k-points and 540 eV", "whole_molecule": {"held_by": "2 hydrogen bonds between its O and the face's H", "shortest_distances_Å": {"its O to the face's H": 1.87}, "bader_charge_of_the_bound_molecule_e": 0.04, "binding_energy_eV": {"r²SCAN+rVV10": -0.89, "rev-vdW-DF2": -0.82, "optB88-vdW": -1.07, "HSE06-D3(BJ)": -1.15, "ωB97M-V": -0.86, "spread": "0.33 eV (37%)"}, "vibrations": "calculated", "desorption": {"log10_prefactor_per_second_at_400_C": 17.6, "log10_rate_constant_per_second": {"r²SCAN+rVV10": [10.3, 11.9, 12.9], "rev-vdW-DF2": [10.9, 12.4, "at once"], "optB88-vdW": [8.6, 10.6, 11.8], "HSE06-D3(BJ)": [7.8, 10.0, 11.4], "ωB97M-V": [10.6, 12.1, 13.1], "spread": [3.1, 2.4, null]}}}, "fastest_reaction_by_r²SCAN+rVV10_at_400_C": {"equation": "O–H* + MoO₂Br₂ → O–MoO₂Br* + HBr", "sort": "exchange of its Br with the face's O–H", "lengths_at_its_top_Å": {"O–H, parting": 1.15, "H–Br, forming": 1.75, "Mo–O, forming": 2.05}, "barrier_eV": {"r²SCAN+rVV10": 0.84, "rev-vdW-DF2": 0.97, "optB88-vdW": 1.07, "HSE06-D3(BJ)": 1.09, "ωB97M-V": 0.87, "spread": "0.25 eV (30%)"}, "top_eV": {"r²SCAN+rVV10": -0.05, "rev-vdW-DF2": 0.15, "optB88-vdW": 0.01, "HSE06-D3(BJ)": -0.06, "ωB97M-V": 0.01, "spread": "0.21 eV"}, "reaction_energy_with_the_by_product_in_the_gas_eV": {"r²SCAN+rVV10": 0.16, "rev-vdW-DF2": 0.26, "optB88-vdW": 0.13, "HSE06-D3(BJ)": 0.12, "ωB97M-V": 0.05, "spread": "0.21 eV (131%)"}, "desorption_barrier_of_the_by_product_eV": {"r²SCAN+rVV10": 0.38, "rev-vdW-DF2": 0.34, "optB88-vdW": 0.39, "HSE06-D3(BJ)": 0.4, "ωB97M-V": 0.32, "spread": "0.08 eV (21%)"}, "vibrations": "calculated", "log10_prefactor_per_second_at_400_C": 12.6}, "log10_rate_of_the_fastest_reaction_per_site_per_second": {"r²SCAN+rVV10": [-0.5, -0.7, -0.7], "rev-vdW-DF2": [-2.4, -2.1, -1.9], "optB88-vdW": [-1.0, -1.1, -1.0], "HSE06-D3(BJ)": [-0.4, -0.6, -0.7], "ωB97M-V": [-1.1, -1.1, -1.1], "spread": [2.0, 1.5, 1.2]}, "other_reactions": [{"equation": "O–H* + MoO₂Br₂ → O–MoOBr₂(OH)*", "r²SCAN+rVV10": {"top_eV": -0.3, "reaction_energy_eV": -0.39}, "notes_on_the_results": {"doubts": ["At 400 °C its product mostly falls back."]}}]}}, "co_reactant_on_the_clean_surface": {"H-terminated Si": {"cell": "1.18 nm², 80 atoms before the gas, 2×2 k-points and 510 eV", "whole_molecule": {"held_by": "no bond or hydrogen bond, going by distances", "shortest_distances_Å": {"its H to the face's H": 2.64}, "binding_energy_eV": {"r²SCAN+rVV10": -0.04, "rev-vdW-DF2": -0.05, "optB88-vdW": -0.07, "HSE06-D3(BJ)": -0.08, "ωB97M-V": -0.08, "spread": "0.04 eV"}, "vibrations": "calculated", "desorption": {"log10_prefactor_per_second_at_400_C": 12.2, "log10_rate_constant_per_second": {"r²SCAN+rVV10": [12.9, 12.7, 12.6], "rev-vdW-DF2": [12.8, 12.6, 12.5], "optB88-vdW": [12.6, 12.5, 12.4], "HSE06-D3(BJ)": [12.5, 12.4, 12.4], "ωB97M-V": [12.5, 12.4, 12.4], "spread": [0.4, 0.3, 0.2]}}}, "fastest_reaction_by_r²SCAN+rVV10_at_400_C": {"equation": "H₂ → H* + H*, opening one of the face's Si–Si bonds", "sort": "scission of its H–H bond", "lengths_at_its_top_Å": {"H–H, parting": 0.88, "Si–Si, parting": 3.15, "H–Si, forming": 1.79}, "barrier_eV": {"r²SCAN+rVV10": 2.54, "rev-vdW-DF2": 2.47, "optB88-vdW": 2.51, "HSE06-D3(BJ)": 2.5, "ωB97M-V": 2.72, "spread": "0.25 eV (10%)"}, "top_eV": {"r²SCAN+rVV10": 2.5, "rev-vdW-DF2": 2.42, "optB88-vdW": 2.44, "HSE06-D3(BJ)": 2.42, "ωB97M-V": 2.64, "spread": "0.22 eV (9%)"}, "reaction_energy_eV": {"r²SCAN+rVV10": -0.21, "rev-vdW-DF2": -0.17, "optB88-vdW": -0.25, "HSE06-D3(BJ)": -0.23, "ωB97M-V": -0.33, "spread": "0.16 eV (76%)"}, "vibrations": "calculated", "log10_prefactor_per_second_at_400_C": 10.5}, "log10_rate_of_the_fastest_reaction_per_site_per_second": {"r²SCAN+rVV10": [-20.1, -14.7, -11.2], "rev-vdW-DF2": [-19.3, -14.0, -10.7], "optB88-vdW": [-19.5, -14.2, -10.9], "HSE06-D3(BJ)": [-19.3, -14.0, -10.7], "ωB97M-V": [-21.5, -15.7, -12.1], "spread": [2.2, 1.7, 1.4]}}}, "co_reactant_on_what_the_precursor_leaves_at_250_C": {"H-terminated Si": {"the_fragment": "It's the product of MoO₂Br₂ → MoOBr₂(H)* + O*, with what it took from the face in brackets. The fragment is taken as given. By r²SCAN+rVV10 at 250 °C and 10 Pa it forms at 10^-5.8 s⁻¹ for each site, and falls back at 10^-4.8 s⁻¹. An atom that is called the face's may be the fragment's.", "cell": "1.18 nm², 85 atoms before the gas, 2×2 k-points and 540 eV", "whole_molecule": {"held_by": "no bond or hydrogen bond, going by distances", "shortest_distances_Å": {"its H to the face's H": 2.45}, "binding_energy_eV": {"r²SCAN+rVV10": -0.05, "rev-vdW-DF2": -0.06, "optB88-vdW": -0.08, "HSE06-D3(BJ)": -0.09, "spread": "0.04 eV"}, "vibrations": "calculated", "desorption": {"log10_prefactor_per_second_at_400_C": 11.9, "log10_rate_constant_per_second": {"r²SCAN+rVV10": [12.5, 12.4, 12.3], "rev-vdW-DF2": [12.4, 12.3, 12.2], "optB88-vdW": [12.2, 12.1, 12.1], "HSE06-D3(BJ)": [12.1, 12.1, 12.0], "spread": [0.4, 0.3, 0.3]}}}, "fastest_reaction_by_r²SCAN+rVV10_at_400_C": {"equation": "MoHOBr₂* + H₂ → MoH₂OBr* + HBr", "sort": "transfer of its hydrogen to the fragment's Br", "lengths_at_its_top_Å": {"H–H, parting": 1.39, "H–Br, forming": 1.53, "Mo–H, forming": 1.71}, "barrier_eV": {"r²SCAN+rVV10": 0.83, "rev-vdW-DF2": 0.92, "optB88-vdW": 1.01, "HSE06-D3(BJ)": 0.78, "spread": "0.23 eV (28%)"}, "top_eV": {"r²SCAN+rVV10": 0.78, "rev-vdW-DF2": 0.86, "optB88-vdW": 0.93, "HSE06-D3(BJ)": 0.69, "spread": "0.24 eV (31%)"}, "reaction_energy_with_the_by_product_in_the_gas_eV": {"r²SCAN+rVV10": 0.71, "rev-vdW-DF2": 0.75, "optB88-vdW": 0.87, "HSE06-D3(BJ)": 0.51, "spread": "0.36 eV (51%)"}, "desorption_barrier_of_the_by_product_eV": {"r²SCAN+rVV10": 0.25, "rev-vdW-DF2": 0.25, "optB88-vdW": 0.3, "HSE06-D3(BJ)": 0.3, "spread": "0.05 eV (20%)"}, "vibrations": "calculated", "log10_prefactor_per_second_at_400_C": 9.5}, "log10_rate_of_the_fastest_reaction_per_site_per_second": {"r²SCAN+rVV10": [-4.1, -2.4, -1.3], "rev-vdW-DF2": [-4.9, -3.0, -1.8], "optB88-vdW": [-5.6, -3.5, -2.2], "HSE06-D3(BJ)": [-3.3, -1.7, -0.8], "spread": [2.3, 1.8, 1.4]}, "other_reactions": [{"equation": "MoHOBr₂* + H₂ → MoH₂Br₂(OH)*", "r²SCAN+rVV10": {"top_eV": 1.39, "reaction_energy_eV": 0.52}, "notes_on_the_results": {"doubts": ["At 400 °C its product mostly falls back."]}}]}, "SiO₂": {"the_fragment": "It's the product of O–H* + MoO₂Br₂ → O–MoO₂Br* + HBr. The fragment is taken as given. By r²SCAN+rVV10 at 250 °C and 10 Pa it forms at 10^-0.5 s⁻¹ for each site. An atom that is called the face's may be the fragment's.", "cell": "1.45 nm², 104 atoms before the gas, 1×1 k-points and 540 eV", "whole_molecule": {"held_by": "no bond or hydrogen bond, going by distances", "shortest_distances_Å": {"its H to the face's H": 2.07}, "bader_charge_of_the_bound_molecule_e": 0.01, "binding_energy_eV": {"r²SCAN+rVV10": -0.13, "rev-vdW-DF2": -0.15, "optB88-vdW": -0.17, "HSE06-D3(BJ)": -0.17, "ωB97M-V": -0.14, "spread": "0.04 eV (31%)"}, "vibrations": "calculated", "desorption": {"log10_prefactor_per_second_at_400_C": 12.8, "log10_rate_constant_per_second": {"r²SCAN+rVV10": [12.7, 12.7, 12.7], "rev-vdW-DF2": [12.5, 12.6, 12.6], "optB88-vdW": [12.3, 12.4, 12.5], "HSE06-D3(BJ)": [12.3, 12.5, 12.5], "ωB97M-V": [12.6, 12.6, 12.7], "spread": [0.4, 0.3, 0.2]}}}, "fastest_reaction_by_r²SCAN+rVV10_at_400_C": {"equation": "MoO₂Br* + H₂ → MoHO₂* + HBr", "sort": "transfer of its hydrogen to the fragment's Br", "reaction_energy_with_the_by_product_in_the_gas_eV": {"r²SCAN+rVV10": 1.45, "rev-vdW-DF2": 1.38, "optB88-vdW": 1.44, "HSE06-D3(BJ)": 1.31, "ωB97M-V": 1.21, "spread": "0.24 eV (17%)"}, "the_same_with_the_product_settled_to_a_lower_form_which_the_rates_do_not_use_eV": {"r²SCAN+rVV10": 1.07, "rev-vdW-DF2": 1.04, "optB88-vdW": 1.12, "HSE06-D3(BJ)": 0.94, "ωB97M-V": 0.86, "spread": "0.26 eV (24%)"}, "desorption_barrier_of_the_by_product_eV": {"r²SCAN+rVV10": 0.33, "rev-vdW-DF2": 0.3, "optB88-vdW": 0.32, "HSE06-D3(BJ)": 0.3, "ωB97M-V": 0.1, "spread": "0.23 eV (70%)"}, "vibrations": "calculated", "notes_on_the_results": {"doubts": ["Its energy rises all the way to its products, with no transition state."]}}, "log10_rate_of_the_fastest_reaction_per_site_per_second": {"r²SCAN+rVV10": [-7.6, -4.8, -3.0], "rev-vdW-DF2": [-7.0, -4.3, -2.7], "optB88-vdW": [-7.5, -4.7, -2.9], "HSE06-D3(BJ)": [-6.4, -3.8, -2.2], "ωB97M-V": [-6.8, -4.3, -2.6], "spread": [1.2, 1.0, 0.8]}, "other_reactions": [{"equation": "MoO₂Br* + H₂ → MoHOBr(OH)*", "doubts": ["Some of these results are doubtful; see the notes after them."], "r²SCAN+rVV10": {"top_eV": 1.3, "reaction_energy_eV": -0.04}, "notes_on_the_results": {"doubts": ["At 400 °C its product mostly falls back.", "Another proposed path, which might be lower, came to nothing in DFT."]}}]}}, "comparison": {"about": "These are calculated steps on ideal slabs, and no forecast of whether or where a film grows, even where the methods agree. A rule that we built on such steps called 22 of 50 published cases of selective deposition rightly (44%), where always saying “no selectivity” gets 25. What follows comes from the same states as the rates above. The precursor's uptake is how often an empty site gains it for at least a second. Where the bound molecule stays that long, every collision is assumed to count, less any that a calculated saddle before that state turns back. Otherwise it's the collisions times the chance of its likeliest reaction that leaves its central atom there. It has a range where a product can fall back or carry that atom off, or where the whole molecule, if it ignored its neighbours, would fill most sites but leaves within a second, as the further step that uses that state up takes a second or no time. Where r²SCAN+rVV10 has a by-product leave within that second, its calculated exit is the further step, and gives no range.", "log10_of_the_precursor's_uptake_on_H-terminated Si_over_that_on_SiO₂": {"r²SCAN+rVV10": ["-7.8 to -3.9", "-6.1 to -2.9", "-6.5 to -2.3"], "rev-vdW-DF2": ["-6.6 to -2.0", "-5.9 to -1.4", "-7.0 to -1.1"], "optB88-vdW": ["-6.8 to -2.5", "-5.6 to -1.8", "-6.6 to -1.4"], "HSE06-D3(BJ)": ["-5.6 to -2.4", "-4.3 to -1.7", "-3.7 to -1.3"], "spread": [2.2, 1.8, 3.3]}, "at_400_C": "By r²SCAN+rVV10, on H-terminated Si the precursor is taken up by reacting (MoO₂Br₂ → MoOBr₂(H)* + O*, with what it took from the face in brackets), at about 10^-5 s⁻¹, or at about 10^-4 s⁻¹ if the product of another path (Si–H* + MoO₂Br₂ → Si–(MoO₂Br₂·H)*), which can fall back, is used up at once. On H-terminated Si every H is taken to stay, but some may leave as H₂ at this temperature, and the uptake at the freed atoms, which is left out, could be far faster and so overturn any lead of the other face's. On SiO₂ the precursor is taken up by reacting (O–H* + MoO₂Br₂ → O–MoO₂Br* + HBr), at about 10^-1 s⁻¹, or at about 10^1 s⁻¹ if the product of another path (O–H* + MoO₂Br₂ → O–MoOBr₂(OH)*), which can fall back, is used up at once. Its calculated uptake is at least tenfold faster on SiO₂ by all 4 methods."}, "run_times": {"about": "Measured hours of all the calculations that this pair draws on, most of which other records share. A card is a GPU.", "programs": ["dft", "dft", "PET-MAD-S 1.6.0", "simple-dftd3 1.7"], "r²SCAN+rVV10": {"core_hours": 320.16}, "rev-vdW-DF2": {"core_hours": 22.36}, "optB88-vdW": {"core_hours": 16.0}, "HSE06-D3(BJ)": {"core_hours": 43.41, "card_hours": 0.1}, "ωB97M-V": {"core_hours": 31.99, "card_hours": 0.17}, "searches, and other runs": {"core_hours": 175.65, "card_hours": 0.2}}}